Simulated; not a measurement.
{"formula": "InWO2", "space_group": "C2/m", "property": "orbital make-up of the electronic states", "method": {"name": "r²SCAN+U (U = 3 eV on W), with Löwdin's projections of the states", "program": "our DFT code", "known_error": "In our tests on eleven compounds of Cr to Ni, VASP's U, which acts on other orbitals than our DFT code's, gave the d states 1 to 9 points more of the valence edge, in one made the lowest empty state another band's, and moved the d states' centre up by up to 0.4 eV and the anion's p down by up to 0.6 in the five where those were compared, while another choice of orbitals often changes a share by 10 to 60% of itself."}, "notes": ["Our DFT code projects the states on free atoms' orbitals, made orthogonal by Löwdin's method, and our own script averages over energy, so counts and shares are approximate.", "A shell's centre is the mean energy of the middle 80% of its filled states, over all its element's atoms, and its marks are the means around their 10% and 90% points. Its count includes its share of the bonds, so a formally empty shell has one too.", "What a shell has below the lowest energy that is counted, as in the 2s bands of N, O and F, is left out, so its count can be short.", "Energies are from the Fermi level, and states are counted down to −12 eV, or −17 for In 5s. A shell may have gaps between its marks, so its centre is a mean and needn't be a level. Weight in a distant band can pull a mark far out, and the centre too.", "The U lowers the filled states of the shell that it acts on and raises the empty ones, so these figures depend on its size.", "Densities of states are of both spins, and are converged to about 5%, except beside narrow peaks and in dips. Those at the Fermi level are averaged over about 0.1 eV, so beside a steep edge they take in its tail.", "The rest of the states lies in shells that aren't named, such as most elements' outer s, or in no orbital, as between the atoms. Most metals' empty p shells aren't projected on, so their neighbours' counts and shares take in part of that weight.", "These states are calculated without spin–orbit coupling, which would split In 5p and W 5d.", "The remaining notes are on the crystal's structure and ground state.", "The magnetic orders were compared without spin–orbit coupling, which is strong on W, and can change which is lowest.", "r²SCAN+U can choose the wrong magnetic order, or give one to a crystal that really has none."], "caution": "The crystal's structure or ground state is in some doubt; see the notes after the results.", "values": {"filled_shells": {"In 5s": {"electrons_per_atom": 1.0, "centre_eV": -5.33, "lower_mark_eV": -8.5, "upper_mark_eV": -1.4}, "In 5p": {"electrons_per_atom": 1.4, "centre_eV": -3.66, "lower_mark_eV": -7.5, "upper_mark_eV": -0.8}, "W 5d": {"electrons_per_atom": 4.0, "centre_eV": -3.23, "lower_mark_eV": -7.2, "upper_mark_eV": -0.5}, "O 2p": {"electrons_per_atom": 5.0, "centre_eV": -5.16, "lower_mark_eV": -7.1, "upper_mark_eV": -2.4}}, "states_at_the_fermi_level_per_eV_per_atom": 0.18, "mean_states_per_eV_per_atom_in_ranges_from_the_fermi_level": {"−1.5 to 0 eV": 0.52, "−0.3 to 0 eV": 0.28, "0 to 0.3 eV": 0.14, "0 to 1.5 eV": 0.12}, "shares_at_the_fermi_level_percent": {"W 5d": 36, "O 2p": 28, "In 5p": 18, "In 5s": 14, "the rest": 4}, "states_at_the_fermi_level_per_eV_per_atom_of_its_element": {"In 5s": 0.097, "In 5p": 0.13, "W 5d": 0.25, "O 2p": 0.099}}, "structure": {"cell": {"a": 5.269, "b": 3.319, "c": 6.947, "beta": 103.09}, "sites": [["In", "2a", 0, 0, 0], ["W", "2d", 0, 0.5, 0.5], ["O", "4i", 0.1034, 0, 0.3409]], "relaxed_in": "r²SCAN+U (U = 3 eV on W)", "starting_structure": "a calculated one from the Alexandria database"}, "ground_state": {"method": "r²SCAN+U", "program": "our DFT code", "energy_above_hull_meV_per_atom": 268, "magnetic_order": "antiferromagnetic"}, "notes_on_the_results": {"notes": ["Within 1.5 eV of the Fermi level the density of states, per eV and atom and averaged over about 0.1 eV, is highest (0.86) at −0.85 eV. It stays above half of that from −1.18 to −0.28 eV. Within 1.5 eV of the Fermi level it is lowest (0.097) at +1.20 eV.", "The remaining notes are on the crystal's structure and ground state.", "The crystal's relaxation began in space group R-3m with 4 atoms in the primitive cell, and didn't keep that symmetry.", "The lowest calculated mixture of competing phases rests on the fitted energy of W, with which that metal's compounds are usually off by 0.1 eV for each of its atoms, and seldom by over 0.3. Alloys and other metal-rich compounds of W are left out in r²SCAN+U, and one of them might lower the mixture.", "Against the structure on which the magnetic orders were first compared, the lowest one's relaxation strains the crystal by up to 7.5% and shifts atoms by up to 0.12 Å.", "The electrons with a U may settle in several states, and this is the lowest that a search found in this cell.", "The crystal comes out as a metal with its U, which suits insulators: a U favours moments, and an order of charges or orbitals that would open a gap can be missed.", "A U works against bonds between atoms of Mo or W, and favours moments in their place: in our tests with r²SCAN, it removed the pairs of MoO₂'s measured structure, and took the real La₂Mo₂O₇ from 9 to 67 meV per atom above the hull. Here such atoms have moments and lie near enough to bond, so those moments, the structure and any gap may be false, and the crystal may seem more stable than it is."]}, "run_times": {"this_property": ["Our DFT code, r²SCAN+U single point with density of states (8 atoms, 462 k-points, 2,600-point k-mesh for the density of states, spin-polarised): 61 s on 16 vCPUs (AMD EPYC)."]}}